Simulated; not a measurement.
{"formula": "MnGaCr4S8", "space_group": "F-43m", "property": "optical response and colour of a metal", "method": {"name": "r²SCAN", "program": "dft", "known_error": "In our tests on 21 metals, its reflectance near 633 nm missed the measured one by 4 percentage points in the median, but by 19 to 28 in copper, TiN and AuAl₂, and in an earlier test by 38 in VN."}, "notes": ["The spectrum is that of independent particles, without local fields or spin–orbit coupling. The free electrons' damping isn't calculated, but taken as 0.1 eV. The transitions between bands are smeared by 0.1 eV, and their lifetimes, which would smooth peaks and dips, are left out.", "A reflectance is a flat surface's at normal incidence, and the colour is that of its mirror reflection in daylight. They and ε are means over polarisations. The film is free-standing and has that mean ε, and the sunlight is AM1.5G. The sphere is far smaller than the wavelength, and a value for a range is a mean over photon energy. The dip is the lowest clear local minimum from 390 to 750 nm, and its place is only rough.", "These are the figures of the magnetic order that is given, and can change much with that order. The plasma energy and colour can be far off if the moments are false.", "The lowest plasmon is taken as the first energy at which ε₁ rises through zero with an ε₂ under 2, or under 5 if that zero is sharp. The strongest peak of energy loss can lie far higher. Over 8 eV ε₁ often grazes zero, so the plasmon can be many eV wide, and another zero could have counted. Its energy hasn't been tested against measurement.", "The remaining notes are on the crystal's structure and ground state.", "Without a U, r²SCAN can turn an insulating sulfide or selenide with moments into a metal, as r²SCAN did GaV₄S₈ in our tests, though most such metals had no gap in HSE06 either.", "r²SCAN can give a metal moments that are too large, or that the real one lacks, and can choose the wrong order."], "values": {"unscreened_plasma_energy_of_free_electrons_eV": 2.15, "lowest_plasmon_eV": 20.49, "interband_onset_eV": null, "reflectance_percent": {"450 nm": 33, "550 nm": 29, "633 nm": 27, "650 nm": 27}, "permittivity_at_633_nm": {"ε1": 9.4, "ε2": 3.0}, "dip_in_reflectance": {"wavelength_nm": 410, "reflectance_percent": 27}, "interband_ε2": {"0.5 eV": 1.8, "0.75 eV": 3.5, "1 eV": 3.1, "1.25 eV": 0.5, "1.5 eV": 0.58, "2 eV": 3.1, "3 eV": 5.5, "5 eV": 8.6}, "colour_CIELAB": {"L*": 61, "a*": -3, "b*": -3, "C*": 4}, "sunlight_absorbed_by_an_opaque_piece_percent": 73, "daylight_through_a_10_nm_film_percent": 58, "absorption_of_a_small_sphere_in_water_um2_per_um3": {"400 to 700 nm": 7.5, "700 to 1350 nm": 3.0}, "mean_interband_ε2_from_800_to_2500_nm": 2.0}, "structure": {"cell": {"a": 10.06}, "sites": [["Mn", "4a", 0, 0, 0], ["Ga", "4c", 0.25, 0.25, 0.25], ["Cr", "16e", 0.6277, 0.6277, 0.6277], ["S", "16e", 0.3841, 0.3841, 0.3841], ["S", "16e", 0.8648, 0.8648, 0.8648]], "relaxed_in": "r²SCAN", "starting_structure": "a guess, made by putting other elements into another crystal's structure, and relaxing or resizing it with learned potentials"}, "ground_state": {"method": "r²SCAN", "program": "dft", "energy_above_hull_meV_per_atom": 13, "magnetic_order": "ferrimagnetic"}, "notes_on_the_results": {"notes": ["The mean ε₁ first rises through zero at 0.66 eV, but with an ε₂ of 4.1 that is too damped to count as a plasmon. With such a loss a zero counts only if its width is under a fifth of its energy, and this one's width is 0.23 eV, which depends on the assumed damping. The lowest zero that is sharp, or has little loss, is the plasmon at 20.49 eV.", "Up to 8 eV, the mean ε₂ of the transitions between bands has local peaks of 4.8 at 0.9 eV, 7.6 at 2.8 eV and 9.9 at 4.0 eV. It is already over 1 at 0.3 eV, the lowest energy that is looked at, so no onset is given. But it falls under 1 higher up. Counting only energies below 5 eV, it stays there longest from 1.17 eV, and that stretch ends at 1.54 eV. A clear window, in which it stays under 1 just above the plasmon, is looked for only where the plasmon lies under 5 eV.", "Between 0.5 and 5 eV, a small sphere of it in water absorbs with its most prominent peak at 0.59 eV, where its cross-section for each volume is 15 μm² per μm³ and ε is −2.9 + 4.3i. By 5 eV that cross-section has risen further, to 37. The sphere's plasmon needs ε₁ near −3.5 and a small ε₂.", "The remaining notes are on the crystal's structure and ground state.", "The ground state's Fermi level lies about 1.0 eV above a gap of about 0.4 eV, with 1 electron between them for every 14 atoms."]}, "run_times": {"this_property": ["r²SCAN single point with independent-particle optics (14 atoms, 7×7×7 k-mesh, 100 empty bands, spin-polarised): 37 min on 4 vCPUs (AMD EPYC)."]}}